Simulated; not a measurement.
{"material": "amorphous Hf₈₃Sc₁₁Ta₆ oxide", "family": "amorphous high-κ oxides", "design": {"base": "Hf", "second": "Sc", "second_percent": 11, "third": "Ta", "third_percent": 6, "fourth": null, "fourth_percent": 0, "nitrogen": 0}, "nominal_atomic_percent": {"Hf": 27.9, "O": 66.39, "Sc": 3.7, "Ta": 2.02}, "method": "One cell of this glass, which learned potentials quenched from the melt and DFT then relaxed. One cell's values scatter about the glass's. Springs kept the hot anions from pairing. So fast a quench leaves more disorder than a real glass has, and the composition may really crystallise or unmix. VASP then calculated the cells in r²SCAN+rVV10 at one k-point, without spin. A cell counts as relaxed if no force is over 0.15 eV/Å. A learned potential proposes how the ions follow a strain or a field, and directions in which it slides are pinned. That can leave one cell's modulus a fifth too high. The moduli are Voigt's averages, an upper bound. Neighbours are counted within 1.32 times the cation's usual distance to its three nearest anions, and their means are over the cations. The mean bond length averages each kind of bond's median. The formation energy is from the elements' crystals and molecules, whose runs had their own cutoff and k-meshes, with no correction. The electrons' responses are plain r²SCAN's. The spectrum is of independent electrons on a finer mesh, with the empty bands raised by HSE06's shift. Tauc's line is fitted where α is 30,000 to 200,000 per cm, and no gap is given where it ends well below the cells' lowest transitions. The index is at 633 nm, from ε∞ in a finite field, with that spectrum's dispersion.", "check_against_measurements": {"summary": "Against measurements on dense films and bulk glasses of oxides and oxynitrides, this method's mean error, and its root-mean-square error in a change, were: density 1% low and 5% (45 cases); Young's modulus 18% low and 21% (29 cases); index 1% high and 3% (34 cases); dielectric constant κ 3% low and 37% (76 cases); Tauc gap 13% low and 23% (31 cases, and 1 with no value). Over amorphous materials of all sorts, they were 1% high and 2% for 50 bond lengths, and 1% high and 13% for 53 coordination numbers. No formation energy or thermal conductivity was compared.", "properties": {"density": {"bar": "met", "least_change_taken_as_resolved": "12%"}, "Young's modulus": {"bar": "missed, with an error in a change of 21% (23% among films), against a bar of 11% and 64% for predicting no change", "least_change_taken_as_resolved": "26%"}, "refractive index": {"bar": "missed, with an error in a change of 4.1% among films, against a bar of 3.5% and 19% for predicting no change", "least_change_taken_as_resolved": "7%"}, "dielectric constant κ": {"bar": "missed, with an error in a change of 37% (45% among films), against a bar of 15% and 90% for predicting no change", "least_change_taken_as_resolved": "57%"}, "Tauc gap": {"bar": "missed, with an error in a change of 23%, against a bar of 9% and 39% for predicting no change", "least_change_taken_as_resolved": "26%"}, "mean bond length": {"bar": "missed, with an error in a change of 2.7% among films, against a bar of 2% and 22% for predicting no change", "least_change_taken_as_resolved": "4%"}, "mean coordination number": {"bar": "missed, with an error in a change of 13% (15% among films), against a bar of 10% and 69% for predicting no change", "least_change_taken_as_resolved": "17%"}}}, "atoms_in_the_cell": {"Hf": 28, "O": 67, "Sc": 4, "Ta": 2}, "density_g_per_cm3": 8.903, "youngs_modulus_gpa": 139.348, "mean_coordination": 6.441, "mean_bond_length_angstrom": 2.104, "formation_energy_ev_per_atom": -3.703, "bulk_modulus_gpa": 118.754, "shear_modulus_gpa": 53.413, "failures": [], "structure_from_the_learned_potential": {"cubic_cell_side_angstrom": 10.775, "positions_angstrom": {"Hf": [[10.417, 8.036, 0.455], [4.452, 6.427, 6.881], [0.815, 1.009, 0.002], [9.009, 5.393, 1.704], [10.606, 5.281, 6.046], [4.937, 7.605, 2.303], [5.921, 1.467, 7.28], [8.843, 2.006, 1.518], [1.113, 8.456, 6.932], [3.588, 4.564, 3.53], [5.522, 9.225, 8.247], [2.73, 8.782, 10.762], [8.41, 8.739, 3.157], [0.044, 10.545, 4.317], [0.15, 2.314, 7.212], [0.857, 2.832, 3.207], [8.43, 10.303, 6.532], [3.548, 0.033, 3.054], [8.189, 10.212, 9.917], [2.14, 5.859, 1.067], [6.62, 6.773, 10.218], [5.889, 4.081, 1.271], [8.811, 2.464, 4.642], [3.973, 3.81, 9.807], [1.74, 7.863, 3.726], [5.337, 0.558, 0.353], [3.202, 3.339, 6.47], [5.643, 9.072, 4.891]], "O": [[9.49, 3.773, 7.409], [0.91, 6.613, 5.036], [8.562, 6.762, 0.231], [6.232, 5.544, 6.488], [2.14, 4.595, 10.188], [10.088, 0.973, 5.921], [1.59, 9.376, 5.2], [5.47, 6.944, 4.187], [4.9, 0.188, 4.494], [1.651, 4.556, 2.626], [6.118, 0.339, 9.152], [0.135, 6.605, 7.688], [8.681, 0.532, 8.225], [0.008, 5.978, 1.108], [4.255, 0.137, 7.302], [1.496, 7.244, 10.077], [6.271, 6.174, 1.51], [0.42, 2.46, 1.231], [9.615, 3.758, 2.832], [3.577, 5.141, 5.473], [3.671, 8.831, 3.658], [1.541, 7.85, 1.724], [7.931, 3.773, 0.875], [0.992, 9.813, 0.342], [5.503, 3.93, 3.291], [2.033, 1.623, 6.697], [5.562, 4.985, 10.153], [7.962, 4.175, 5.236], [7.63, 8.925, 8.106], [4.686, 8.377, 6.466], [2.921, 1.006, 10.308], [7.5, 8.275, 5.137], [9.94, 8.916, 6.612], [8.755, 10.314, 4.362], [8.561, 6.647, 3.207], [1.649, 0.692, 3.256], [3.849, 4.438, 1.305], [3.19, 6.478, 2.957], [10.612, 8.77, 3.409], [7.263, 0.671, 0.772], [6.375, 8.998, 2.812], [8.836, 6.2, 6.299], [4.759, 1.389, 2.244], [5.362, 7.197, 8.605], [6.454, 8.842, 10.38], [3.858, 7.181, 0.562], [3.686, 4.87, 8.045], [2.691, 2.949, 4.347], [2.608, 7.2, 7.415], [6.751, 3.163, 8.066], [4.975, 2.605, 5.871], [7.831, 5.904, 8.688], [10.03, 1.363, 3.216], [9.586, 0.821, 10.763], [9.724, 8.749, 9.519], [1.506, 9.994, 8.082], [7.531, 2.051, 3.105], [3.771, 9.604, 9.307], [3.923, 2.395, 8.293], [6.39, 10.267, 6.525], [1.27, 4.185, 7.169], [5.284, 2.54, 0.006], [10.753, 3.355, 5.096], [0.876, 1.72, 8.937], [8.982, 9.203, 1.283], [7.413, 1.555, 5.788], [4.048, 9.814, 1.3]], "Sc": [[7.282, 6.219, 4.81], [9.035, 7.511, 7.95], [5.78, 1.992, 4.061], [1.771, 5.787, 8.582]], "Ta": [[7.682, 4.564, 7.326], [2.801, 0.589, 8.365]]}}, "structure_relaxed_by_dft": {"cubic_cell_side_angstrom": 10.724, "positions_angstrom": {"Hf": [[10.417, 8.036, 0.504], [4.41, 6.375, 6.863], [0.883, 1.048, 0.191], [8.954, 5.384, 1.682], [10.599, 5.206, 6.065], [4.894, 7.558, 2.288], [5.829, 1.476, 7.202], [8.761, 2.019, 1.457], [1.115, 8.366, 6.834], [3.548, 4.51, 3.55], [5.556, 9.213, 8.195], [2.736, 8.71, 10.65], [8.325, 8.673, 3.09], [0.036, 10.497, 4.138], [10.576, 1.99, 7.402], [0.798, 2.875, 3.174], [8.421, 10.28, 6.412], [3.523, 0.029, 3.0], [8.216, 10.15, 9.934], [2.151, 5.816, 1.057], [6.566, 6.721, 10.185], [5.857, 4.014, 1.275], [8.763, 2.51, 4.58], [3.946, 3.748, 9.783], [1.746, 7.818, 3.685], [5.271, 0.488, 0.256], [3.052, 3.275, 6.469], [5.589, 9.036, 4.877]], "O": [[9.417, 3.669, 7.363], [0.934, 6.654, 5.103], [8.52, 6.752, 0.241], [6.197, 5.55, 6.488], [2.11, 4.547, 10.164], [10.065, 0.96, 5.72], [1.545, 9.38, 5.098], [5.432, 6.918, 4.202], [4.851, 0.195, 4.466], [1.623, 4.581, 2.652], [6.263, 0.383, 9.037], [0.133, 6.604, 7.678], [9.068, 0.653, 8.052], [0.026, 6.023, 1.201], [4.213, 0.112, 7.287], [1.482, 7.179, 10.05], [6.239, 6.117, 1.535], [0.298, 2.63, 1.186], [9.479, 3.769, 2.845], [3.487, 5.091, 5.476], [3.647, 8.778, 3.67], [1.658, 7.854, 1.675], [7.888, 3.786, 0.811], [1.025, 9.765, 0.328], [5.459, 3.91, 3.294], [1.881, 1.544, 6.786], [5.52, 4.94, 10.123], [7.833, 4.152, 5.231], [7.678, 9.024, 8.056], [4.667, 8.338, 6.465], [2.953, 1.111, 10.361], [7.474, 8.255, 5.129], [9.91, 8.884, 6.571], [8.717, 10.228, 4.28], [8.496, 6.615, 3.198], [1.597, 0.703, 2.966], [3.813, 4.366, 1.318], [3.198, 6.429, 2.942], [10.566, 8.697, 3.231], [7.226, 0.661, 0.735], [6.326, 8.954, 2.796], [8.812, 6.131, 6.292], [4.743, 1.353, 2.189], [5.347, 7.194, 8.579], [6.493, 8.815, 10.321], [3.891, 7.113, 0.506], [3.671, 4.821, 8.033], [2.618, 2.872, 4.325], [2.608, 7.163, 7.436], [6.666, 3.152, 8.026], [4.868, 2.596, 5.817], [7.789, 5.893, 8.661], [9.94, 1.374, 3.12], [9.604, 0.808, 0.008], [9.715, 8.696, 9.489], [1.662, 9.768, 8.151], [7.459, 2.074, 3.054], [3.998, 9.777, 9.48], [3.881, 2.361, 8.239], [6.366, 10.242, 6.462], [1.243, 4.17, 7.198], [5.292, 2.494, 10.709], [10.668, 3.419, 5.005], [0.913, 1.611, 9.033], [8.892, 9.218, 1.216], [7.387, 1.551, 5.753], [4.03, 9.692, 1.325]], "Sc": [[7.243, 6.197, 4.808], [9.003, 7.499, 7.914], [5.735, 1.98, 4.031], [1.75, 5.724, 8.556]], "Ta": [[7.632, 4.537, 7.299], [2.762, 0.596, 8.392]]}}, "run_times": ["melt and quench on the learned potential PET-MAD-S 1.6 (with VASP's single points, to correct its pressure), 6 runs (99 to 101 atoms): 7,357 to 10,701 s each on 4 vCPUs (AMD EPYC).", "r²SCAN+rVV10 relaxation in VASP, 6 runs (99 to 101 atoms): 511 to 1,324 s each on 16 vCPUs (AMD EPYC).", "r²SCAN response to a field in VASP, 4 runs (101 atoms): 1,834 to 2,826 s each on 16 vCPUs (AMD EPYC, Intel Xeon).", "r²SCAN+rVV10 force constants in VASP, 4 runs (101 atoms): 600 to 952 s each on 16 vCPUs (AMD EPYC, Intel Xeon).", "r²SCAN+rVV10 elastic constants in VASP, 6 runs (99 to 101 atoms): 1,278 to 2,597 s each on 16 vCPUs (AMD EPYC, Intel Xeon).", "HSE06 levels in VASP, 4 runs (101 atoms): 301 to 388 s each on 16 vCPUs (AMD EPYC).", "r²SCAN optical spectrum in VASP, 4 runs (101 atoms): 608 to 939 s each on 16 vCPUs (AMD EPYC, Intel Xeon)."]}